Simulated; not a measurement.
{"formula": "Mn7Fe3", "space_group": "P2_1", "property": "orbital make-up of the electronic states", "method": {"name": "r²SCAN, with Löwdin's projections of the states", "program": "our DFT code", "known_error": "In our tests on 61 crystals, our DFT code and VASP agreed within 0.05 eV on a centre and 1 point on a share nine times in ten, but another choice of orbitals often changes a share by 10 to 60% of itself, and typically moves a centre by 0.1 eV, or by 0.3 for an early metal's d and 0.7 for a metal's p."}, "notes": ["Our DFT code projects the states on free atoms' orbitals, made orthogonal by Löwdin's method, and our own script averages over energy, so counts and shares are approximate.", "A shell's centre is the mean energy of the middle 80% of its filled states, over all its element's atoms, and its marks are the means around their 10% and 90% points. Its count includes its share of the bonds, so a formally empty shell has one too.", "Energies are from the Fermi level, and states are counted down to −12 eV. A shell may have gaps between its marks, so its centre is a mean and needn't be a level. Weight in a distant band can pull a mark far out, and the centre too.", "Densities of states are of both spins, and are converged to about 5%, except beside narrow peaks and in dips. Those at the Fermi level are averaged over about 0.1 eV, so beside a steep edge they take in its tail.", "The rest of the states lies in shells that aren't named, such as most elements' outer s, or in no orbital, as between the atoms. Most metals' empty p shells aren't projected on, so their neighbours' counts and shares take in part of that weight.", "The remaining notes are on the crystal's structure and ground state.", "r²SCAN puts the magnetic metals Cr, Fe and Co too low in energy beside many of their compounds, so one that has been made can seem unstable, most of all where that element is among its competing phases.", "r²SCAN can give a metal moments that are too large, or that the real one lacks, and can choose the wrong order.", "r²SCAN's large moments on Mn made several metals' volumes over 5% too large in our tests."], "caution": "The crystal's structure or ground state is in some doubt; see the notes after the results.", "values": {"filled_shells": {"Mn 3d": {"electrons_per_atom": 5.6, "centre_eV": -3.11, "lower_mark_eV": -4.6, "upper_mark_eV": -1.1}, "Fe 3d": {"electrons_per_atom": 6.8, "centre_eV": -2.43, "lower_mark_eV": -4.4, "upper_mark_eV": -0.7}}, "states_at_the_fermi_level_per_eV_per_atom": 0.71, "mean_states_per_eV_per_atom_in_ranges_from_the_fermi_level": {"−1.5 to 0 eV": 0.93, "−0.3 to 0 eV": 0.73, "0 to 0.3 eV": 0.75, "0 to 1.5 eV": 1.04}, "shares_at_the_fermi_level_percent": {"Mn 3d": 53, "Fe 3d": 27, "the rest": 19}, "states_at_the_fermi_level_per_eV_per_atom_of_its_element": {"Mn 3d": 0.54, "Fe 3d": 0.65}}, "structure": {"cell": {"a": 6.507, "b": 6.4, "c": 6.471, "beta": 90.65}, "sites": [["Mn", "2a", 0.0509, 0, 0.0388], ["Mn", "2a", 0.1386, 0.3269, 0.2901], ["Mn", "2a", 0.1781, 0.9374, 0.4391], ["Mn", "2a", 0.203, 0.5748, 0.6286], ["Mn", "2a", 0.2936, 0.6761, 0.117], ["Mn", "2a", 0.3872, 0.9227, 0.7928], ["Mn", "2a", 0.4507, 0.2496, 0.5529], ["Fe", "2a", 0.0622, 0.1892, 0.6824], ["Fe", "2a", 0.3207, 0.312, 0.9333], ["Fe", "2a", 0.4343, 0.0612, 0.1834]], "relaxed_in": "r²SCAN", "starting_structure": "a calculated one from the Alexandria database"}, "ground_state": {"method": "r²SCAN", "program": "our DFT code", "energy_above_hull_meV_per_atom": 94, "magnetic_order": "ferrimagnetic", "kind_of_order_is_decided_in_this_method": false}, "notes_on_the_results": {"notes": ["Within 1.5 eV of the Fermi level the density of states, per eV and atom and averaged over about 0.1 eV, is highest (1.36) at the upper end of that range. Within 1.5 eV of the Fermi level it is lowest (0.70) at −0.05 eV.", "The remaining notes are on the crystal's structure and ground state.", "The magnetic order is undecided, since the lowest states are too close to rank with confidence."]}, "run_times": {"this_property": ["Our DFT code, r²SCAN single point with density of states (20 atoms, 6×6×6 k-mesh, 10×10×10 k-mesh for the density of states, spin-polarised): 11 min on 16 vCPUs (AMD EPYC)."]}}